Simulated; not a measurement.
{"step": "CH3CHO* → CH3CO* + H*", "face": "CsCl-type RuSi(110)", "about": "Part of a network of reactions for the thermal atomic layer deposition of RuSi on itself. The slab was cut from the crystal at rev-vdW-DF2's lattice (a = 2.931 Å), and is 6.3 Å thick, with its lowest 50% of atoms held and Ru and Si outermost. In rev-vdW-DF2 it had the lowest surface energy of 8 endings of 5 low-index faces that aren't polar, each in its smallest cell, at chemical potentials midway between those of the film's equilibria with its two neighbouring solids. In rev-vdW-DF2's tests of this slab with Cl, CO and an adatom, a finer k-mesh than the energies' moved an energy of adsorption by up to 0.03 eV (1.5%), a wider cell (where the site was the same) by 0.02 eV (1.1%), and more held layers by 0.04 eV (2.2%), where the percentages are of those energies' mean size. The film is taken to be this form of the crystal, though it may grow in another, or be amorphous.", "method": "Plane-wave PAW DFT in our DFT code. rev-vdW-DF2 made the structures and vibrations, from starts that learned potentials proposed, and r²SCAN+rVV10, optB88-vdW and RPBE are single points on those structures. optB88-vdW is close kin to rev-vdW-DF2, so their agreement shows little, and RPBE has no dispersion, so it binds large fragments too weakly. A star marks what is adsorbed. Each fragment is alone in its cell on a clean face, where a film that grows is crowded and rough. Energies are electronic, with no zero-point energy unless they say so. The slab is Ru32Si32, with its lowest 32 atoms held, in a cell of 0.97 nm² by 22.5 Å, with a dipole correction. Its k-mesh is 2×2 shifted for structures and 3×3 for energies, which are extrapolated from a Gaussian smearing of 0.2 eV. Each energy had a search for lower electronic states. rev-vdW-DF2's also tested for a magnet, and the other methods have spin only where it found one. Wavenumbers are with the slab held still, so by the reduced mass the stretch of a bond to one of its atoms is too low, by up to about half where that atom is much the lighter. Reactants and products are each at their lowest found, and apart, from runs that aren't among those timed here. Free molecules and solids were relaxed in rev-vdW-DF2 too, in cells and meshes of their own, and each method has one cutoff for them and the slab. Atoms count as bonded within 1.22 times the sum of their covalent radii plus 0.1 Å, and hollows of different stacking aren't told apart.", "search": "The learned potential PET-MAD began 18 scans and 40 guesses with the bonds half made, and refined the lowest, which it also tried at 24 other places. Another learned potential climbed from 32 copies of the lowest tops. DFT tried 3 of the lowest paths, and a lower one may exist. Moves between sites and conformers are taken to be faster than the step. One calculator jumped between all these structures, which is the likely cause of any warning on its trajectory's energy.", "known_errors": ["Against 15 barriers of small molecules on Ru, Rh, Ir and NiAl, derived from measurements (three are those of functionals that match molecular beams, one of them RPBE), the mean absolute error was 0.41 eV (46% of the mean size) in rev-vdW-DF2, 0.50 (55%) in r²SCAN+rVV10, 0.35 (39%) in optB88-vdW and 0.16 (18%) in RPBE. On average rev-vdW-DF2 put the 7 from the gas 0.56 eV (77%) too low, the 5 splittings on the surface 0.29 eV (31%) too low and the 3 recombinations 0.28 eV (22%) too high. In rev-vdW-DF2, 29 differences between them of over 0.2 eV (0.87 on average) were 58% off, and 86% had the right sign. So rev-vdW-DF2 missed our pass mark (0.2 eV and 25%, with differences under 50% off and 85% right in sign). RPBE met it. Trends between faces are barely tested. No measured case had a halogen, a precursor or a large ligand, or was on Mo or a silicide.", "A random 162 steps were searched again on PET-MAD alone, about three times as hard and from another seed. In rev-vdW-DF2 its top was over 0.1 eV lower (about 14% of a typical barrier) in 24, and that much higher in 11. Only 10 of the lower ones were converged saddles that lead to the products, and those were at most 0.5 eV lower.", "As a test of the program alone, VASP made r²SCAN+rVV10 single points on the same structures for 1099 steps of smaller fragments without spin. Its barriers differed from our DFT code's by a mean 0.004 eV (0.6% of their mean size), and by at most 0.03."], "outcome": "The top is a saddle that was converged on DFT's forces, with a negative curvature along its mode. DFT relaxations from its two sides gave the structures before and after it. Those could stop at 0.05 eV/Å, so either may be a shelf and no true minimum.", "top_above_the_reactants_eV": {"rev-vdW-DF2": 0.36, "r²SCAN+rVV10": 0.32, "optB88-vdW": 0.55, "RPBE": 0.42, "range": "0.23 eV, 56% of their mean size (0.23 eV without RPBE)"}, "top_above_the_free_molecule_eV": {"rev-vdW-DF2": -0.38, "r²SCAN+rVV10": -0.49, "optB88-vdW": -0.3, "RPBE": 0.48, "range": "0.97 eV, 235% of their mean size (0.19 eV without RPBE)", "signs": "differ, but only by RPBE's"}, "reaction_energy_eV": {"rev-vdW-DF2": -0.16, "r²SCAN+rVV10": -0.18, "optB88-vdW": 0.0, "RPBE": -0.1, "range": "0.18 eV, 164% of their mean size (0.18 eV without RPBE)", "signs": "too near zero to tell"}, "rates": {"about": "By transition-state theory, at kT/h over the highest in free energy of the top and the two sides, with no tunnelling, diffusion or count of equivalent paths. Where two fragments meet, a constant is per site, and is to be multiplied by both coverages. The adsorbate's atoms vibrate harmonically on a rigid slab, with imaginary modes and those under 50 cm⁻¹ raised to that, which understates the entropy of what is loosely bound.", "°C": [200, 300, 400], "forward": {"rev-vdW-DF2_zero_point_change_to_the_top_eV": -0.14, "rev-vdW-DF2_prefactor_over_the_top_at_300_°C_per_s": "1.6e+13", "log10_rate_constant_per_s": {"rev-vdW-DF2": [10.8, 11.3, 11.6], "r²SCAN+rVV10": [11.3, 11.7, 12.0], "optB88-vdW": [8.8, 9.6, 10.2], "RPBE": [10.2, 10.8, 11.2], "range": [2.5, 2.1, 1.8], "range_without_RPBE": [2.5, 2.1, 1.8]}}, "backward": {"rev-vdW-DF2_zero_point_change_to_the_top_eV": 0.01, "rev-vdW-DF2_prefactor_over_the_top_at_300_°C_per_s": "1.9e+12", "log10_rate_constant_per_s": {"rev-vdW-DF2": [6.7, 7.7, 8.4], "r²SCAN+rVV10": [6.9, 7.9, 8.5], "optB88-vdW": [6.3, 7.4, 8.1], "RPBE": [6.7, 7.7, 8.4], "range": [0.6, 0.5, 0.4], "range_without_RPBE": [0.6, 0.5, 0.4]}}, "from_the_gas": {"about": "Of an ideal gas that is trapped at every collision, and then either leaves or takes this step, on 15 sites a nm².", "collisions_per_site_and_s_at_10_Pa": [12000.0, 11000.0, 10000.0], "log10_chance_per_collision": {"rev-vdW-DF2": [-0.3, -0.8, -1.2], "r²SCAN+rVV10": [0.0, -0.2, -0.5], "optB88-vdW": [-0.9, -1.4, -1.7], "RPBE": [-9.2, -8.3, -7.6], "range": [9.2, 8.1, 7.1], "range_without_RPBE": [0.9, 1.2, 1.2]}}}, "in_rev-vdW-DF2": {"apart": {"CH3CHO*": "C to 1 Ru; O to 1 Si", "CH3CO*": "C to 1 Ru; O to 1 Ru", "H*": "H to 1 Ru"}, "along_the_path": {"before": {"eV_against_the_top_on_the_structures_mesh": -0.05, "parting_C5–H6_Å": 1.2, "bonded": "C to 1 Ru; H to 1 Ru; O to 1 Ru"}, "top": {"eV_against_the_top_on_the_structures_mesh": 0.0, "parting_C5–H6_Å": 1.49, "bonded": "C to 1 Ru; H to 1 Ru; O to 1 Ru"}, "after": {"eV_against_the_top_on_the_structures_mesh": -0.26, "parting_C5–H6_Å": 2.67, "bonded": "C to 1 Ru; H to 2 Ru and 1 Si; O to 1 Ru"}}, "at_the_top": {"bonds_to_the_slab_Å": {"C5–Ru(s)": [2.1], "H6–Ru(s)": [1.69], "O7–Ru(s)": [2.24]}, "own_bonds_Å": {"C1–H2": 1.1, "C1–H3": 1.1, "C1–H4": 1.1, "C1–C5": 1.5, "C5–O7": 1.26}, "bader_charge_e": -0.33, "bader_charges_e": {"C1": 0.01, "H2": 0.05, "H3": 0.04, "H4": 0.03, "C5": 0.68, "H6": -0.07, "O7": -1.08}, "work_function_eV": {"clean": 5.14, "with_it": 4.63}, "d_band_centre_of_the_bonded_atoms_when_clean_eV": -1.33, "largest_move_of_a_slab_atom_Å": 0.25, "wavenumbers_cm-1": "480i 89 114 133 162 264 329 519 593 689 944 977 1064 1329 1391 1411 1440 1735 2934 2998 3048", "structure_Å": "C1 0.00 0.00 3.16; H2 0.87 -0.67 3.06; H3 -0.53 -0.26 4.08; H4 0.36 1.03 3.18; C5 -0.89 -0.24 1.97; H6 -1.39 1.08 1.50; O7 -1.76 -1.14 2.03; Ru(s) -0.62 0.61 0.07; Ru(s) -2.37 -1.62 -0.06"}}, "notes": ["No barrier was sought between the gas and its adsorbed state."], "run_times": ["a search for a fragment's poses with the learned potential PET-MAD (71 atoms): 251 s on 16 vCPUs (AMD EPYC).", "a search for a step's saddles with the learned potential PET-MAD (71 atoms): 275 s on 16 vCPUs (Intel Xeon).", "rev-vdW-DF2 search for a saddle and its ends in our DFT code, with the learned potential PET-MAD choosing the steps (71 atoms): 698 s on 16 vCPUs (Intel Xeon).", "rev-vdW-DF2 relaxation of a slab in our DFT code (64 atoms): 22 s on 16 vCPUs (AMD EPYC).", "rev-vdW-DF2 single point on a slab in our DFT code, with a search for lower electronic states, 3 runs (64 to 71 atoms): 13 to 217 s each on 16 vCPUs (AMD EPYC).", "r²SCAN+rVV10 single point on a slab in our DFT code, with a search for lower electronic states, 2 runs (64 to 71 atoms): 57 to 131 s each on 16 vCPUs (AMD EPYC, Intel Xeon).", "optB88-vdW single point on a slab in our DFT code, with a search for lower electronic states, 2 runs (64 to 71 atoms): 25 to 35 s each on 16 vCPUs (AMD EPYC).", "RPBE single point on a slab in our DFT code, with a search for lower electronic states, 2 runs (64 to 71 atoms): 15 to 31 s each on 16 vCPUs (AMD EPYC).", "searches for saddles and their ends with a learned potential, and not DFT (71 atoms): 13 s on one shared H100.", "rev-vdW-DF2 force constants of an adsorbate by finite differences in our DFT code, 2 runs (71 atoms): 178 to 259 s each on 16 vCPUs (AMD EPYC)."]}